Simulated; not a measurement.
{"formula": "CsK4Cu3F12", "space_group": "Im-3", "property": "electric field gradients and quadrupole couplings", "method": {"name": "r²SCAN", "program": "dft", "known_error": "In our tests on 74 crystals, none a known magnet or with a U, 83 quadrupole couplings lay typically 10% from the measured ones, but small ones can be far off, and in four salts with nearly degenerate d orbitals Fe's Mössbauer splittings were mostly 1.6 to 3 times too large."}, "notes": ["The gradients are for atoms at rest. Vzz is the tensor's principal value of largest size. A coupling is the size of eQVzz/h, for the isotope's tabulated quadrupole moment Q (Stone, IAEA, INDC(NDS)-0833, 2021).", "The gradients are those of the magnetic state, whose order, uneven filling of the orbitals or slight distortion can give a site a gradient or an asymmetry that the structure's symmetry forbids. Where it makes a site's atoms differ, the largest is given. An NQR line leaves out the hyperfine field of that order, which would split it.", "The remaining notes are on the crystal's structure and ground state.", "Without a U, r²SCAN can turn an insulating oxide or halide with moments into a metal.", "r²SCAN can give a metal moments that are too large, or that the real one lacks, and can choose the wrong order."], "caution": "Some of these results are doubtful; see the notes after them.", "values": {"sites": {"Cs": {"Vzz_1e21_V_per_m2": 0.0}, "K": {"Vzz_1e21_V_per_m2": 2.59, "asymmetry": 0.0, "isotope": "39K", "quadrupole_coupling_size_MHz": 3.77, "highest_NQR_line_MHz": 1.89}, "Cu": {"Vzz_1e21_V_per_m2": -13.6, "asymmetry": 0.07, "Vzz_axis": "along ⟨100⟩", "isotope": "63Cu", "quadrupole_coupling_size_MHz": 72.1, "highest_NQR_line_MHz": 36.1}, "F": {"Vzz_1e21_V_per_m2": 13.1, "asymmetry": 0.14}}}, "structure": {"cell": {"a": 8.9}, "sites": [["Cs", "2a", 0, 0, 0], ["K", "8c", 0.25, 0.25, 0.25], ["Cu", "6b", 0, 0.5, 0.5], ["F", "24g", 0, 0.1426, 0.3513]], "relaxed_in": "r²SCAN", "starting_structure": "a calculated one from the Alexandria database"}, "ground_state": {"method": "r²SCAN", "program": "dft", "energy_above_hull_meV_per_atom": 107, "magnetic_order": "ferromagnetic", "kind_of_order_is_decided_in_this_method": false}, "notes_on_the_results": {"notes": ["Among the atoms of Cu, Vzz lies along 3 different directions.", "By Löwdin's projections, Cu's d orbitals hold 9.11 electrons, and dxy + dx²−y² − (dxz + dyz)/2 − dz² is −0.75, with z along the axis of Vzz. These counts move charge from anions to cations, so they compare only between sites with like neighbours, and to about 0.03 electron. A positive imbalance makes Vzz more positive, but uneven p orbitals, which aren't counted, often outweigh it.", "At K and F, a coarser mesh of k-points may change the gradient by up to a quarter, or by 0.04 × 10²¹ V/m² where it is small.", "The remaining notes are on the crystal's structure and ground state.", "The magnetic order is undecided, since the lowest states are too close to rank with confidence.", "The ground state's Fermi level lies less than 0.1 eV above a gap of about 0.9 eV, with 2 electrons between them for every 20 atoms, and less than 0.1 eV below a gap of about 1.6 eV, with 1 hole between them for every 20 atoms. A functional without exact exchange, or a high symmetry, can spread out a carrier that the real crystal traps."]}, "run_times": {"this_property": ["r²SCAN single point with electric field gradients, 2 runs (20 atoms, spin-polarised): 10 s (256 k-points) and 29 s (500 k-points) on 16 vCPUs.", "r²SCAN single point (20 atoms, 256 k-points, spin-polarised): 16 s on 16 vCPUs (AMD EPYC).", "Together these used 15 vCPU-minutes."]}}